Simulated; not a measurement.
{"formula": "ErCrO4", "space_group": "I4_122", "property": "electronic permittivity and Born charges", "method": {"name": "HSE06 perturbation theory, with the ions held, on the structure from r²SCAN+U (U = 1 eV on Cr), in its magnetic order", "program": "our DFT code", "known_error": "In our tests of HSE06 on 15 magnetic insulators, beside four in which it gave no value or didn't finish, the electronic permittivity was typically 6% from the measured one, and no crystal's mean error was much over 10%, except in two compounds of Eu, whose values were 20 and 51% too high, but no tested crystal had 4f in the core."}, "notes": ["The indices and the reflectance, at normal incidence, hold well below the gap and above the vibrations, and the polarisability is by Clausius and Mossotti's relation. A single permittivity is a mean over directions, and the single index and the reflectance follow from the mean electronic permittivity. The principal indices are listed lowest first, and the birefringence is their spread.", "Tensors have x along a and y in the plane of a and b, and a Born tensor is that of the atom at its site's listed position, with a row for each direction of the field.", "The structure's stability wasn't tested in HSE06.", "The remaining notes are on the crystal's structure and ground state.", "Er is calculated as trivalent, with its 4f electrons held in the core, so their moment and levels are left out. Its PAW file is pslibrary's, regenerated with an added f projector that was set by agreement with VASP.", "r²SCAN+U can choose the wrong magnetic order, or give one to a crystal that really has none.", "With a U, an order of the d orbitals can distort a crystal far more than it really does."], "caution": "Some of these results are doubtful; see the notes after them.", "values": {"electronic_permittivity": 4.11, "refractive_index": 2.03, "principal_refractive_indices": [1.951, 1.951, 2.173], "birefringence": 0.221, "reflectance_below_the_gap": 0.115, "electronic_polarisability_Å3_per_formula_unit": 9.34, "electronic_permittivity_tensor": [[3.81, 0, 0], [0, 3.81, 0], [0, 0, 4.72]], "born_charges_e": [{"site": "Er", "mean": 4.47, "tensor": [[4.17, -0.18, 0], [-0.18, 4.17, 0], [0, 0, 5.05]]}, {"site": "Cr", "mean": 3.97, "tensor": [[3.33, 0.44, 0], [0.44, 3.33, 0], [0, 0, 5.26]]}, {"site": "O", "mean": -2.11, "tensor": [[-0.83, 0.18, 0.07], [0.1, -2.92, -1.18], [0, -1.15, -2.58]]}]}, "structure": {"cell": {"a": 7.046, "c": 6.193}, "sites": [["Er", "4a", 0, 0, 0], ["Cr", "4b", 0, 0, 0.5], ["O", "16g", 0.0048, 0.6841, 0.9256]], "relaxed_in": "r²SCAN+U (U = 1 eV on Cr)", "starting_structure": "a measured one from the Crystallography Open Database"}, "ground_state": {"method": "r²SCAN+U", "program": "our DFT code", "energy_above_hull_meV_per_atom": 0, "magnetic_order_without_4f_moments": "ferromagnetic"}, "notes_on_the_results": {"notes": ["Where the gap without exact exchange is narrow or closed, as it is here, HSE06's electronic permittivity can be far off.", "The remaining notes are on the crystal's structure and ground state.", "The crystal's structure is within 0.1 Å of space group I4_1/amd.", "The crystal's relaxation began in space group I4_1/amd with 12 atoms in the primitive cell, and didn't keep that symmetry.", "In our tests on oxides of tetravalent or pentavalent Cr, so narrow a gap in r²SCAN with a U was typically a quarter of HSE06's. So it may be several times too narrow, though the only one that we could set against measurement was too wide."]}, "run_times": {"this_property": ["Our DFT code, HSE06 single point (12 atoms, 45 k-points, spin-polarised): 4.5 min on 16 vCPUs (AMD EPYC).", "Our DFT code, HSE06 DFPT permittivity and Born charges with their ground state (12 atoms, 45 k-points, spin-polarised): 11 min on 32 vCPUs (Intel Xeon).", "Together these used 7.0 vCPU-hours."]}}